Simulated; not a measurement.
{"material": "amorphous Ge₃₈Si₂₇Te₃₅", "nominal_atomic_percent": {"Ge": 38.0, "Si": 27.0, "Te": 35.0}, "how_its_cells_were_made": "A learned potential (a NEP) cooled 6 melts of about 100 atoms (starting temperature 1200 K) at 0.7 K/ps, under 0.3 GPa, and another, PET-MAD, annealed them. VASP, in r²SCAN+rVV10 without spin, then relaxed each glass's atoms and volume at 0 K. The melts were cooled under a load, which was chosen to bring six trial glasses near their measured densities. So fast a quench leaves more disorder than a real glass has, and the composition may really crystallise or unmix.", "cells": 6, "density": {"method": "The volume that VASP's r²SCAN+rVV10 gave after the learned potential's quench.", "known_error": "It was about 4% under the measured density in 32 chalcogenide glasses and films.", "g_per_cm3": 4.7}, "thermal_conductivity": {"method": "Calculated by the harmonic theory of Allen and Feldman, in r²SCAN+rVV10 without spin, by our plane-wave PAW DFT code. That relaxed each cell's atoms again at its volume, to 0.003 eV/Å, and found its force constants by perturbation theory, at 300 eV and Γ. They were interpolated to 4×4×4 wavevectors. The long-ranged forces of the Born charges are left out in every cell, where the filled and empty levels at that k-point, which may be a defect's, lie within 0.5 eV, and the levels there are smeared by 0.05 eV. A mode's diffusivity sums its couplings to the others by the heat flux, and we gave that sum's delta function a Gaussian's standard deviation of 0.46 to 0.48 meV, which is four spacings of the lower half of the modes. The modes have Bose–Einstein statistics, and the structure is frozen at every temperature. Anharmonicity, the long free paths of sound waves, any electrons' heat and a film's interfaces are left out.", "known_error": "It usually reads low, and it failed its check on changes. For about 35 chalcogenide glasses and films at room temperature, it gave a median of about 0.75 of the measured value, and 0.6 to 1.15 for eight in ten. Most bulk selenides read about 0.7, as did Ge₂Sb₂Te₅, the best-measured film, while one laboratory's films and two Te-rich glasses mostly read high. It followed the changes among bulk Ge–Ga–Se glasses, but among like tellurides it did worse than assuming none. Other temperatures are unchecked, and many such glasses soften or crystallise below 600 K.", "numerical_tests": "In tests on about ten chalcogenide cells, another k-point moved the value at 300 K by up to 4%, and the recommended 500 eV by about 1% at most. Leaving out the Born charges' forces lowered it by 2 to 6%. VASP's force constants, with our own sum, gave 7% more in one cell. Twice the atoms moved GeSe₂'s by −1 ± 3%.", "at_300_k_w_per_m_k": 0.175, "its_standard_error_over_the_cells": 0.003, "by_cell_at_300_k_w_per_m_k": {"1": 0.173, "2": 0.171, "3": 0.186, "4": 0.183, "5": 0.173, "6": 0.163}, "thermal_diffusivity_at_300_k_mm2_per_s": 0.13, "by_temperature_w_per_m_k": {"100 K": 0.154, "150 K": 0.166, "200 K": 0.171, "250 K": 0.173, "300 K": 0.175, "400 K": 0.177, "500 K": 0.177, "600 K": 0.178}}, "minimum_thermal_conductivity": {"method": "Cahill and Pohl's formula, for comparison, with the speeds of sound from Voigt's averages of VASP's r²SCAN+rVV10 elastic constants. For those a learned potential proposed how the ions follow a strain.", "known_error": "It reads high. For about 35 chalcogenides, the value at 300 K was a median 1.3 times the measured one, and 1.1 to 2.1 for eight in ten. Such cells' Young's moduli average about 14% under the measured ones, so the speeds are probably a little low.", "longitudinal_and_transverse_speeds_km_per_s": [3.29, 1.91], "at_300_k_w_per_m_k": 0.41, "at_high_temperature_w_per_m_k": 0.43}, "thermodynamics": {"method": "Our harmonic sums over the same r²SCAN+rVV10 modes of our DFT code, at constant volume.", "known_error": "They weren't checked against measurements. They leave out anharmonicity, expansion, the glass transition and the configurational entropy.", "heat_capacity_j_per_g_k": {"100 K": 0.194, "150 K": 0.238, "200 K": 0.263, "250 K": 0.278, "300 K": 0.287, "400 K": 0.297, "500 K": 0.303, "600 K": 0.306}, "vibrational_entropy_at_300_k_j_per_k_and_mole_of_atoms": 36.8, "zero_point_energy_mev_per_atom": 33.3}, "vibrations": {"method": "Our sums over the same harmonic r²SCAN+rVV10 modes and Allen–Feldman diffusivities of our DFT code, with the cells pooled. A participation ratio is 1 where all atoms share a mode's energy equally.", "known_error": "They weren't checked against measurements. In four cells of various glasses, VASP's wavenumbers agreed within about 5 cm⁻¹ (root mean square). So small a cell describes the lowest band poorly, and overstates a localised mode's participation ratio.", "columns": ["per cent of the modes", "their mean diffusivity in mm²/s", "per cent of the conductivity at 300 K", "their mean participation ratio at Γ"], "by_wavenumber_per_cm": {"0 to 50": [11.3, 0.35, 33.2, 0.26], "50 to 100": [26.6, 0.195, 43.0, 0.37], "100 to 150": [13.7, 0.108, 12.1, 0.3], "150 to 200": [11.7, 0.061, 5.6, 0.19], "200 to 250": [10.2, 0.046, 3.6, 0.15], "250 to 300": [6.0, 0.018, 0.8, 0.1], "300 to 350": [6.3, 0.014, 0.6, 0.06], "350 to 400": [7.7, 0.018, 0.9, 0.07], "400 to 450": [3.4, 0.006, 0.1, 0.05], "450 to 500": [2.7, 0.005, 0.1, 0.05], "500 to 550": [0.5, 0.003, 0.0, 0.04]}}, "run_times": ["r²SCAN+rVV10 relaxation, perturbation theory and Allen–Feldman sums in our DFT code, 6 runs (100 atoms): 473 to 783 s each on 16 vCPUs (AMD EPYC)."]}